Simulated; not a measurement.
{"property": "hyperfine couplings of a paramagnetic defect, as ESR and ENDOR would see them", "host": "Hf₀.₅Zr₀.₅O₂ in hafnia's polar orthorhombic form, with Hf and Zr in alternate (001) planes", "formula": "HfZrO4", "defect": "C on a site of O next to Sc on a site of Hf", "symbol": "C_O–Sc_Hf", "charge": 0, "spin_S": "1/2", "lies_on": "site 2 of O's 4 kinds (2 Hf and 1 Zr at a mean 2.11 Å in the crystal)", "method": "Every coupling is calculated by DFT, and not measured, in the plane-wave PAW program VASP 6.6.1 (a patched build), with the tensors as in Szász, Hornos, Marsman and Gali (Phys. Rev. B 88, 075202). Each is under its method's name: the screened hybrid HSE06; DD-PBE0, an unscreened hybrid with a share of 1/ε∞ = 0.205 of exact exchange (with ε∞ from r²SCAN in our DFT code); the meta-GGA r²SCAN; or the GGA PBEsol. With less exact exchange a trapped carrier tends to spread further. The cell has 144 sites, on r²SCAN's lattice from our DFT code, with the Γ point alone, a cutoff of 400 eV and the PAW files C, Hf_sv, O, Sc_sv and Zr_sv_GW. The starting structure and the spin came from an earlier search over sites, shapes and spins, in r²SCAN and HSE06 in our DFT code. HSE06 relaxed it at that spin, aiming at forces under 0.05 eV/Å. Each method was then made self-consistent at that one structure and spin, from HSE06's orbitals. The contact term includes VASP's perturbative term for the core's polarisation at C, O and Sc, which VASP finds with a GGA's potential in every method. It leaves out the frozen core's polarisation at Hf and Zr. No quadrupole coupling is given for Hf, as the field gradient there depends too much on the PAW file or on spin–orbit coupling. The calculation is scalar-relativistic, with no spin–orbit coupling, and so has no g shift and no orbital term. It has no vibrations either. Nuclear spins, moments and abundances are from EasySpin's table, after Stone (IAEA INDC(NDS)-0658 and 0650).", "lab_check": "For nuclei other than transition-metal guests' own, the method passed its check against 73 measured couplings of 45 centres: HSE06's median error in a coupling's size was 7%, with 65 within 30%. DD-PBE0's was 7%, r²SCAN's 10% and PBEsol's 19%. HSE06's median error in 16 measured quadrupole couplings' sizes was 8%, and 58 of 71 centres had the point group of their source's model. Signs weren't checked, and many of the measured values were read from abstracts or from others' tables. Another 8 measured centres have no finished calculation.", "known_error": "In tests in HSE06 on a few centres, the largest coupling of the atom with the most spin changed by up to 7% in a cell twice as large (5 centres, in SiC, AlN, Si₃N₄ and HfO₂), by up to 3% with a higher cutoff and finer grids (9 centres), and by under 1% when relaxed further (10). In the first two of those tests, weaker couplings changed by up to 11% and 6%. All of those were at the Γ point. For five more centres in smaller cells of InGaZnO₄, In₂O₃ and ZnO, three of them at a mean-value point, the higher cutoff and finer grids changed none by over 4%. In narrower gaps the spin reaches further, and the errors are larger: for Se⁺ in Si, in PBEsol, 512 sites on a mesh changed the nearest Si's coupling by about 20%, and a weaker one by over a factor of two. Each PAW file was tested on a few small radicals or free ions, against all-electron X2C in PySCF in the same functional, with the coupling's operator by our own code. Each isotope below has VASP's error in a for the worst test with s-like spin, and for the worst with pure p or d spin, whose a comes from polarisation alone, where there was such a test. Those errors are percentages of the all-electron HSE06 value, and a positive one lies on the side away from zero. With p or d spin, much of r²SCAN's and PBEsol's difference from HSE06 in a is this error in the core's treatment, so b and the atoms' spins compare the functionals more fairly. The field gradients weren't tested in that way. Quadrupole couplings of B, Zn, Ga, Ge and In may be somewhat off. Searching 61 defects again, with three times the random moves, found a lower state at 7 of their 183 stable charges (4%).", "definitions": "Couplings are for H = S·A·I, with the state's whole spin S, and include the sign of the isotope's magnetic moment. The isotropic part a is the contact term. The axial part b is half of the dipolar principal value of largest size, so an axial tensor has a + 2b along its axis and a − b across it. At g = 2, 28.0 MHz splits a line by 1 mT. Vzz is the electric field gradient's principal value of largest size, and η is |Vxx − Vyy|/|Vzz|. In the methods other than HSE06, b and Vzz are from the principal values whose axes lie nearest to HSE06's. An atom's spin is the net spin, in electrons, of all the space that is nearer to it than to any other atom, so a vacancy's is shared among its neighbours. The parts by angular momentum are those within its PAW sphere, which misses much of a diffuse orbital and can take in some of a neighbour's. Places are in Å from the defect's middle. They and the axes are in the Cartesian frame of the primitive cell below. A small v is a vacancy.", "notes": ["In the search this charge was never the lowest, at any Fermi level in the gap, so it would be seen only out of equilibrium, as after light or irradiation.", "A small a of Zr is rough, and wasn't used in finding the point group. The couplings were calculated with VASP's fine grid doubled. "], "structure_in_HSE06": {"in_words": "One C lies 0.65 Å from a 3-fold site of O, with 1 O at 1.39 Å, 1 Hf at 2.23 Å, 1 Sc at 2.26 Å and 2 Zr at 2.36 to 2.60 Å. One Sc lies 0.31 Å from a 7-fold site of Hf, with 6 O at 2.03 to 2.28 Å and 1 C at 2.26 Å. Those two atoms are 2.26 Å apart. Of the host's other atoms, these have drawn apart: Hf–O from 2.14 to 3.02 Å.", "atoms_as_element_x_y_z_spin": ["C 0.60 -0.79 -0.53 0.60", "Sc -0.60 0.79 0.53 0.01", "O -0.77 -0.98 -0.50 0.15", "O -2.04 1.63 1.70 0.00", "O 0.68 1.98 1.68 0.00", "O 0.50 1.93 -0.91 0.03", "O -0.10 -0.40 2.33 0.00", "Hf 2.06 -2.21 0.38 0.08", "O -2.20 1.57 -0.89 0.00", "Zr 1.65 0.50 -2.21 0.07", "O 0.41 -3.34 -0.93 0.01", "Zr -0.78 -2.17 -2.25 0.00", "O -0.03 -0.48 -3.11 0.00"]}, "spin_on_all_atoms_by_element": {"HSE06": {"C": 0.6, "Hf": 0.09, "O": 0.23, "Sc": 0.01, "Zr": 0.07}, "DD-PBE0": {"C": 0.6, "Hf": 0.09, "O": 0.24, "Sc": 0.01, "Zr": 0.07}, "r²SCAN": {"C": 0.6, "Hf": 0.09, "O": 0.24, "Sc": 0.01, "Zr": 0.07}, "PBEsol": {"C": 0.56, "Hf": 0.09, "O": 0.27, "Sc": 0.01, "Zr": 0.08}}, "isotopes": {"¹³C": {"I": "1/2", "γ/2π_MHz/T": 10.708, "natural_abundance_percent": 1.07, "tests_on_radicals": {"with s-like spin": {"all_electron_a_in_HSE06_MHz": 288, "VASP's_error_percent": {"HSE06": 1, "r²SCAN": 9, "PBEsol": 5}}, "with pure p spin": {"all_electron_a_in_HSE06_MHz": 83.2, "VASP's_error_percent": {"HSE06": 5, "r²SCAN": 40, "PBEsol": 19}}, "VASP's_error_in_b_in_HSE06_percent": 3}}, "⁴⁵Sc": {"I": "7/2", "γ/2π_MHz/T": 10.359, "Q_barn": -0.22, "natural_abundance_percent": 100.0, "tests_on_radicals": {"with pure d spin": {"all_electron_a_in_HSE06_MHz": -230, "VASP's_error_percent": {"HSE06": 3, "r²SCAN": -24, "PBEsol": 4}}, "with s-like spin": {"all_electron_a_in_HSE06_MHz": 1569, "VASP's_error_percent": {"HSE06": -4, "r²SCAN": 1, "PBEsol": -4}}, "VASP's_error_in_b_in_HSE06_percent": 13}}, "¹⁷⁷Hf": {"I": "7/2", "γ/2π_MHz/T": 1.728, "Q_barn": 3.37, "natural_abundance_percent": 18.6, "tests_on_radicals": {"with pure d spin": "none", "with s-like spin": {"all_electron_a_in_HSE06_MHz": 511, "VASP's_error_percent": {"HSE06": 10, "r²SCAN": 10, "PBEsol": 12}}, "VASP's_error_in_b_in_HSE06_percent": -7}}, "⁹¹Zr": {"I": "5/2", "γ/2π_MHz/T": -3.975, "Q_barn": -0.176, "natural_abundance_percent": 11.22, "tests_on_radicals": {"with pure d spin": {"all_electron_a_in_HSE06_MHz": 241, "VASP's_error_percent": {"HSE06": 16, "r²SCAN": 58}}, "with s-like spin": {"all_electron_a_in_HSE06_MHz": -255, "VASP's_error_percent": {"HSE06": -12, "r²SCAN": -9, "PBEsol": -10}}, "VASP's_error_in_b_in_HSE06_percent": 0}}, "¹⁷O": {"I": "5/2", "γ/2π_MHz/T": -5.774, "Q_barn": -0.0256, "natural_abundance_percent": 0.038, "tests_on_radicals": {"with s-like spin": {"all_electron_a_in_HSE06_MHz": -275, "VASP's_error_percent": {"HSE06": 3, "r²SCAN": 15, "PBEsol": 6}}, "with pure p spin": {"all_electron_a_in_HSE06_MHz": -58.8, "VASP's_error_percent": {"HSE06": 5, "r²SCAN": 69, "PBEsol": 19}}, "VASP's_error_in_b_in_HSE06_percent": 2}}}, "about_the_shells": "No symmetry was imposed on the runs. The approximate point group has those of the crystal's operations that keep the nearby atoms within 0.07 Å (0.2 Å in a flexible network, if its bonds match), and the main spins and their couplings within 15%, in HSE06 or on a mesh if one was run. Spins and tensors are averaged over it, since the supercell and its k-point often have less symmetry than the defect. Where they split like nuclei by more than that, the group found is too low. A shell is the nuclei of one element that lie about as far from the defect's middle and whose principal values match within about 5% of the largest, by symmetry or by chance. Its values are their mean, and its place, neighbours and axis are those of one of them. Only the defect's own atoms, those with the most spin and the most strongly coupled are given, and none that lies nearly as close to the defect's image in the next cell. The values are for one frozen structure, whose spin can be gathered on fewer atoms than ESR finds. A real centre that hops or tunnels between like distortions shows their average, and one on another of the host's sites may differ.", "approximate_point_group": "C1", "shells": [{"nucleus": "¹³C", "count": 1, "role": "the defect's own and the one with the most spin in HSE06", "place_Å": "0.60 -0.79 -0.53", "neighbours": "1 O at 1.39 Å, 1 Hf at 2.23 Å, 1 Sc at 2.26 Å and 2 Zr at 2.36 to 2.60 Å", "spin_on_each_atom": {"HSE06": 0.602, "DD-PBE0": 0.596, "r²SCAN": 0.598, "PBEsol": 0.557}, "spin_in_its_sphere_in_HSE06": {"s": 0.016, "p": 0.314}, "isotropic_a_MHz": {"HSE06": 39.1, "DD-PBE0": 36.8, "r²SCAN": 90.7, "PBEsol": 33.8}, "core's_part_of_a_in_HSE06_MHz": -66.9, "axial_b_MHz": {"HSE06": 58.3, "DD-PBE0": 57.8, "r²SCAN": 60.6, "PBEsol": 52.7}, "principal_values_in_HSE06_MHz": [156, -22.9, -15.3], "axis_of_b_in_HSE06": "-0.15 0.87 -0.47"}, {"nucleus": "⁴⁵Sc", "count": 1, "role": "the defect's own", "place_Å": "-0.60 0.79 0.53", "from_the_nearest_atom_with_the_most_spin_Å": 2.26, "neighbours": "6 O at 2.03 to 2.28 Å and 1 C at 2.26 Å", "spin_on_each_atom": {"HSE06": 0.008, "DD-PBE0": 0.008, "r²SCAN": 0.007, "PBEsol": 0.008}, "spin_in_its_sphere_in_HSE06": {"s": -0.001, "p": 0.001, "d": 0.006}, "isotropic_a_MHz": {"HSE06": -8.6, "DD-PBE0": -8.29, "r²SCAN": -8.58, "PBEsol": -7.59}, "core's_part_of_a_in_HSE06_MHz": -1.03, "axial_b_MHz": {"HSE06": 3.02, "DD-PBE0": 2.99, "r²SCAN": 3.02, "PBEsol": 2.65}, "principal_values_in_HSE06_MHz": [-12.6, -10.6, -2.56], "axis_of_b_in_HSE06": "0.91 -0.34 -0.24", "quadrupole_coupling_eQVzz/h_MHz": {"HSE06": 23.8, "DD-PBE0": 23.9, "r²SCAN": 24.7, "PBEsol": 23.7}, "η_in_HSE06": 0.63}, {"nucleus": "¹⁷⁷Hf", "count": 1, "place_Å": "2.06 -2.21 0.38", "from_the_nearest_atom_with_the_most_spin_Å": 2.23, "neighbours": "6 O at 2.09 to 2.39 Å and 1 C at 2.23 Å", "spin_on_each_atom": {"HSE06": 0.082, "DD-PBE0": 0.082, "r²SCAN": 0.081, "PBEsol": 0.081}, "spin_in_its_sphere_in_HSE06": {"s": 0.005, "p": 0.009, "d": 0.061}, "isotropic_a_MHz": {"HSE06": 211, "DD-PBE0": 209, "r²SCAN": 202, "PBEsol": 194}, "axial_b_MHz": {"HSE06": 16.6, "DD-PBE0": 16.6, "r²SCAN": 16.0, "PBEsol": 16.4}, "principal_values_in_HSE06_MHz": [244, 195, 194], "axis_of_b_in_HSE06": "0.71 -0.63 0.31"}, {"nucleus": "⁹¹Zr", "count": 1, "place_Å": "1.65 0.50 -2.21", "from_the_nearest_atom_with_the_most_spin_Å": 2.36, "neighbours": "6 O at 2.04 to 2.34 Å and 1 C at 2.36 Å", "spin_on_each_atom": {"HSE06": 0.07, "DD-PBE0": 0.07, "r²SCAN": 0.068, "PBEsol": 0.07}, "spin_in_its_sphere_in_HSE06": {"s": 0.015, "p": 0.005, "d": 0.042, "f": 0.001}, "isotropic_a_MHz": {"HSE06": -80.8, "DD-PBE0": -79.6, "r²SCAN": -72.3, "PBEsol": -76.4}, "axial_b_MHz": {"HSE06": -8.89, "DD-PBE0": -8.9, "r²SCAN": -8.5, "PBEsol": -8.82}, "principal_values_in_HSE06_MHz": [-98.6, -72.0, -71.8], "axis_of_b_in_HSE06": "-0.47 -0.53 0.70", "quadrupole_coupling_eQVzz/h_MHz": {"HSE06": -39.7, "DD-PBE0": -39.6, "r²SCAN": -39.8, "PBEsol": -38.2}, "η_in_HSE06": 0.84}, {"nucleus": "¹⁷O", "count": 1, "place_Å": "-0.77 -0.98 -0.50", "from_the_nearest_atom_with_the_most_spin_Å": 1.39, "neighbours": "1 C at 1.39 Å, 1 Sc at 2.05 Å and 1 Zr at 2.12 Å", "spin_on_each_atom": {"HSE06": 0.148, "DD-PBE0": 0.15, "r²SCAN": 0.145, "PBEsol": 0.158}, "spin_in_its_sphere_in_HSE06": {"s": 0.003, "p": 0.116}, "isotropic_a_MHz": {"HSE06": -16.9, "DD-PBE0": -15.2, "r²SCAN": -27.8, "PBEsol": -6.9}, "core's_part_of_a_in_HSE06_MHz": 21.2, "axial_b_MHz": {"HSE06": -25.6, "DD-PBE0": -25.7, "r²SCAN": -24.0, "PBEsol": -25.7}, "principal_values_in_HSE06_MHz": [-68.1, 9.5, 7.85], "axis_of_b_in_HSE06": "-0.08 0.83 -0.55", "quadrupole_coupling_eQVzz/h_MHz": {"HSE06": -6.89, "DD-PBE0": -6.82, "r²SCAN": -6.91, "PBEsol": -6.25}, "η_in_HSE06": 0.16}, {"nucleus": "¹⁷O", "count": 1, "place_Å": "0.50 1.93 -0.91", "from_the_nearest_atom_with_the_most_spin_Å": 2.75, "neighbours": "2 Zr at 2.12 to 2.25 Å, 1 Sc at 2.14 Å and 1 Hf at 2.21 Å", "spin_on_each_atom": {"HSE06": 0.033, "DD-PBE0": 0.033, "r²SCAN": 0.034, "PBEsol": 0.036}, "spin_in_its_sphere_in_HSE06": {"s": 0.002, "p": 0.022}, "isotropic_a_MHz": {"HSE06": -14.6, "DD-PBE0": -14.2, "r²SCAN": -16.5, "PBEsol": -12.2}, "core's_part_of_a_in_HSE06_MHz": 3.57, "axial_b_MHz": {"HSE06": -4.82, "DD-PBE0": -4.86, "r²SCAN": -5.11, "PBEsol": -5.07}, "principal_values_in_HSE06_MHz": [-24.2, -9.86, -9.65], "axis_of_b_in_HSE06": "-0.04 0.97 -0.25", "quadrupole_coupling_eQVzz/h_MHz": {"HSE06": -1.14, "DD-PBE0": -1.13, "r²SCAN": -1.15, "PBEsol": -1.09}, "η_in_HSE06": 0.82}, {"nucleus": "¹⁷O", "count": 1, "place_Å": "3.28 -3.53 1.61", "from_the_nearest_atom_with_the_most_spin_Å": 4.39, "neighbours": "2 Hf at 2.13 to 2.18 Å and 2 Zr at 2.16 to 2.28 Å", "spin_on_each_atom": {"HSE06": 0.018, "DD-PBE0": 0.018, "r²SCAN": 0.02, "PBEsol": 0.022}, "spin_in_its_sphere_in_HSE06": {"s": 0.001, "p": 0.015}, "isotropic_a_MHz": {"HSE06": -9.19, "DD-PBE0": -9.03, "r²SCAN": -10.2, "PBEsol": -8.53}, "core's_part_of_a_in_HSE06_MHz": 2.44, "axial_b_MHz": {"HSE06": -3.08, "DD-PBE0": -3.14, "r²SCAN": -3.42, "PBEsol": -3.55}, "principal_values_in_HSE06_MHz": [-15.4, -6.13, -6.09], "axis_of_b_in_HSE06": "-0.42 0.64 -0.64", "quadrupole_coupling_eQVzz/h_MHz": {"HSE06": -1.31, "DD-PBE0": -1.31, "r²SCAN": -1.3, "PBEsol": -1.23}, "η_in_HSE06": 0.24}, {"nucleus": "¹⁷O", "count": 1, "place_Å": "3.31 1.56 -3.48", "from_the_nearest_atom_with_the_most_spin_Å": 4.64, "neighbours": "2 Hf at 2.10 to 2.22 Å and 2 Zr at 2.12 to 2.34 Å", "spin_on_each_atom": {"HSE06": 0.009, "DD-PBE0": 0.009, "r²SCAN": 0.01, "PBEsol": 0.011}, "spin_in_its_sphere_in_HSE06": {"s": 0.001, "p": 0.006}, "isotropic_a_MHz": {"HSE06": -6.27, "DD-PBE0": -6.3, "r²SCAN": -7.05, "PBEsol": -6.75}, "core's_part_of_a_in_HSE06_MHz": 1.0, "axial_b_MHz": {"HSE06": -1.37, "DD-PBE0": -1.4, "r²SCAN": -1.52, "PBEsol": -1.59}, "principal_values_in_HSE06_MHz": [-9.0, -4.91, -4.89], "axis_of_b_in_HSE06": "0.76 0.44 -0.48", "quadrupole_coupling_eQVzz/h_MHz": {"HSE06": -1.3, "DD-PBE0": -1.31, "r²SCAN": -1.34, "PBEsol": -1.3}, "η_in_HSE06": 0.16}], "agreement_between_methods": {"about": "Each is against HSE06. The overlap is 1 − Σ|s − s′|/Σ(|s| + |s′|) over all atoms, and is 1 where their spins are the same. The counts and the mean are over the shells above that have a principal value of 5 MHz or more in HSE06, and the mean is of the changes' sizes, in the principal value whose axis lies nearest to that of HSE06's largest. DD-PBE0 has nearly HSE06's share of exact exchange in this host, so their agreement is little test.", "DD-PBE0": {"overlap_of_the_atoms'_spins": 0.99, "shells_with_the_same_sign_of_a": "8 of 8", "same_strongest_shell": true, "mean_change_in_the_largest_principal_value_percent": 1}, "r²SCAN": {"overlap_of_the_atoms'_spins": 0.99, "shells_with_the_same_sign_of_a": "8 of 8", "same_strongest_shell": true, "mean_change_in_the_largest_principal_value_percent": 12}, "PBEsol": {"overlap_of_the_atoms'_spins": 0.95, "shells_with_the_same_sign_of_a": "8 of 8", "same_strongest_shell": true, "mean_change_in_the_largest_principal_value_percent": 8}}, "host_crystal": {"space_group": "Pc", "primitive_cell_Å": ["0.0000 5.0511 0.0000", "-0.0077 0.0000 5.0781", "5.2654 0.0000 -0.0080"], "supercell_matrix": [[-2, 1, -1], [1, -2, -1], [-1, -2, 1]], "nearest_image_Å": 12.5}, "run_times": ["a rough start in PBEsol or PBEsol+U, an HSE06 relaxation, and the couplings in HSE06 and then in the three other methods, in VASP (144 atoms): 11,274 s on 16 vCPUs (AMD EPYC)."]}